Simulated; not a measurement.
{"step": "CoCl2* → CoCl* + Cl*", "covered_by": "Cl*, 10 in the cell, or 9.0 a nm²", "face": "CoSi₂(111)", "about": "Part of a network of reactions for the thermal atomic layer deposition of CoSi2 on itself. The slab was cut from the crystal at rev-vdW-DF2's lattice (a = 5.349 Å), and is 10.7 Å thick, with its lowest 50% of atoms held and Si outermost. In rev-vdW-DF2 it had the lowest surface energy of 18 endings of 9 low-index faces that aren't polar, each in its smallest cell, at chemical potentials midway between those of the film's equilibria with its two neighbouring solids. In rev-vdW-DF2's tests of this slab with Cl, CO and an adatom, a finer k-mesh than the energies' moved an energy of adsorption by up to 0.02 eV (1.6%), a wider cell (where the site was the same) by 0.01 eV (1.2%), and more held layers by 0.09 eV (7.5%), where the percentages are of those energies' mean size.", "method": "Plane-wave PAW DFT in our DFT code. rev-vdW-DF2 made the structures and vibrations, from starts that learned potentials proposed, and r²SCAN+rVV10, optB88-vdW and RPBE are single points on those structures. optB88-vdW is close kin to rev-vdW-DF2, so their agreement shows little. RPBE has no dispersion, so it binds large fragments too weakly, to the slab and to each other. A star marks what is adsorbed. Energies are electronic, with no zero-point energy unless they say so. PET-MAD ran with D3 dispersion. The slab is Co36Si72, with its lowest 54 atoms held, in a cell of 1.12 nm² by 27.5 Å, with a dipole correction. Its k-mesh is 2×2 shifted for structures and 3×3 shifted for energies, which are extrapolated from a Gaussian smearing of 0.2 eV. Each energy had a search for lower electronic states. rev-vdW-DF2's also tested for a magnet, and the other methods have spin only where it found one. In a bond or a structure the slab's atoms are marked (s) and the layer's (l), and z is from the slab's highest atom under the layer alone. Atoms count as bonded within 1.22 times the sum of their covalent radii plus 0.1 Å, and hollows of different stacking aren't told apart. Wavenumbers are with the slab held still, so by the reduced mass the stretch of a bond to one of its atoms is too low, by up to about half where that atom is much the lighter. The layer is held still too, so the stretch of a heavy atom's bond to one of its light atoms can be several times too low. The layer's copies are spectators, and whatever the equation names is added to them. Every structure has that same count, which stay whole on the slab but are arranged anew, and its energy is taken against the layer alone, as its own search arranged it, which needn't be the lowest way. What is added can squeeze the spectators into the rest of a small cell, which can cost more than on a wide face at this coverage. Only a metal atom that is added, bare or in a complex, may bond to spectators, and not if one of its ligands is their like. Any other bond to one counts as another species, and so as another step. Whether such a layer would form, or last at a process's temperature, isn't tested here. Each reactant and product is at its lowest found, in a cell of its own with the whole layer. But CoCl2* was sought by landing the free molecule, so a lower form may lie behind a barrier. A path may pass through such a form, and the values still count from the given one.", "the_layer_alone_in_rev-vdW-DF2": {"copies_by_their_bonds": {"Cl to 1 Si": 9, "Cl to 1 Co and 1 Si": 1}, "it_rebuilds_the_face": "It moves atoms of the slab by up to about 1.5 Å."}, "search": "The learned potential PET-MAD began 18 scans and 40 guesses with the bonds half made, tried tops in 80 further arrangements of the spectators, and refined the lowest. DFT tried 2 of its lowest paths, and a lower one may exist. Moves between sites, of the spectators too, are taken to be faster than the step.", "known_errors": ["Against 15 barriers of small molecules on Ru, Rh, Ir and NiAl, derived from measurements (three are those of functionals that match molecular beams, one of them RPBE), the mean absolute error was 0.41 eV (46% of the mean size) in rev-vdW-DF2, 0.50 (55%) in r²SCAN+rVV10, 0.35 (39%) in optB88-vdW and 0.16 (18%) in RPBE. On average rev-vdW-DF2 put the 7 from the gas 0.56 eV (77%) too low, the 5 splittings on the surface 0.29 eV (31%) too low and the 3 recombinations 0.28 eV (22%) too high. In rev-vdW-DF2, 29 differences between them of over 0.2 eV (0.87 on average) were 58% off, and 86% had the right sign. So rev-vdW-DF2 missed our pass mark (0.2 eV and 25%, with differences under 50% off and 85% right in sign). RPBE met it. Trends between faces are barely tested. No measured case had a halogen, a precursor or a large ligand, or was on Mo or a silicide.", "In all 26 whole reactions that were checked against tabulated enthalpies (of metal halides, carbonyls and RuO₄), all four methods put the way from the gaseous precursor to the film too far uphill, by a mean 1.6 to 1.9 eV a molecule (47% to 57% of the mean size). Their spread doesn't show this error, and how it's shared among the steps is unknown.", "That check is of clean faces. Among spectators only two values were checked, water's binding among O on Ru and CO's barrier to burning among O on Rh (with 0.44 of a layer, against the measured 0.5), and the mean absolute error was 0.18 eV (20% of the mean size) in rev-vdW-DF2, 0.33 (37%) in r²SCAN+rVV10, 0.18 (21%) in optB88-vdW and 0.27 (30%) in RPBE. These are too few for a pass.", "A lower arrangement may exist. A fragment that is no step's reactant has seldom had such a start.", "Of 161 random states and tops on covered faces, a search twice as long from another seed found one lower by over 0.1 eV for 29 (18%), by 1.12 eV at most, and only a higher one for 25. It found one for 1 of the 2 that had none.", "In 14 random cases with no spin in the narrower cells, VASP's r²SCAN+rVV10 gave the saddles' heights over their two ends within 0.008 eV of this program's on average (1.0% of their mean size), and 0.04 eV at worst."], "outcome": "The top is a saddle that was converged on DFT's forces, with a negative curvature along its mode. DFT relaxations from its two sides gave the structures before and after it. Those could stop at 0.05 eV/Å, so either may be a shelf and no true minimum. The saddle's mode hardly changes the reacting Co–Cl distance, so it's mainly another motion, such as a turn, a slide or an approach to the slab.", "top_above_the_reactants_eV": {"covered": {"rev-vdW-DF2": 0.6, "r²SCAN+rVV10": 0.17, "optB88-vdW": 0.82, "RPBE": 0.77, "range": "0.65 eV, 110% of their mean size (0.65 eV without RPBE)"}, "clean": {"rev-vdW-DF2": 0.24, "r²SCAN+rVV10": 0.3, "optB88-vdW": 0.26, "RPBE": 0.31}}, "top_above_the_free_molecule_eV": {"covered": {"rev-vdW-DF2": -0.39, "r²SCAN+rVV10": 0.28, "optB88-vdW": -0.25, "RPBE": 1.82, "range": "2.21 eV, 323% of their mean size (0.67 eV without RPBE)", "signs": "differ"}, "clean": {"rev-vdW-DF2": -3.31, "r²SCAN+rVV10": -2.69, "optB88-vdW": -3.11, "RPBE": -2.06}}, "top_above_the_products_eV": {"clean": {"rev-vdW-DF2": 0.3, "r²SCAN+rVV10": 0.37, "optB88-vdW": 0.3, "RPBE": 0.36}}, "reaction_energy_eV": {"clean": {"rev-vdW-DF2": -0.06, "r²SCAN+rVV10": -0.07, "optB88-vdW": -0.04, "RPBE": -0.05}}, "rise_of_the_top_from_the_clean_face_eV": {"rev-vdW-DF2": 2.92, "r²SCAN+rVV10": 2.97, "optB88-vdW": 2.87, "RPBE": 3.88, "range": "1.01 eV, 32% of their mean size (0.10 eV without RPBE)", "signs": "agree"}, "rates": {"about": "By transition-state theory, at kT/h over the highest in free energy of the top and the two sides, with no tunnelling, diffusion or count of equivalent paths. Where two fragments meet, a constant is per site, and is to be multiplied by both coverages. The adsorbate's atoms vibrate harmonically on a rigid slab, with imaginary modes and those under 50 cm⁻¹ raised to that, which understates the entropy of what is loosely bound. They leave out the layer's own vibrations and the entropy of its arrangements.", "°C": [200, 300, 400]}, "in_rev-vdW-DF2": {"apart": {"CoCl2*": "Co to 3 Co and 4 Si; Cl to 1 Si", "CoCl*": "Co to 3 Co and 4 Si", "Cl*": "Cl to 1 Si"}, "along_the_path": {"before": {"eV_against_the_top_on_the_structures_mesh": -0.12, "parting_Co1–Cl3_Å": 2.35, "bonded": "Co to 3 Co and 4 Si; Cl to 1 Si"}, "top": {"eV_against_the_top_on_the_structures_mesh": 0.0, "parting_Co1–Cl3_Å": 2.44, "bonded": "Co to 3 Co and 4 Si; Cl to 1 Si"}, "after": {"eV_against_the_top_on_the_structures_mesh": -0.15, "parting_Co1–Cl3_Å": 3.26, "bonded": "Co to 3 Co and 4 Si; Cl to 1 Si"}}, "at_the_top": {"bonds_to_the_slab_Å": {"Co1–Si(s)": [2.28, 2.4, 2.4, 2.46], "Co1–Co(s)": [2.58, 2.64, 2.75], "Cl3–Si(s)": [2.13]}, "own_bonds_Å": {"Co1–Cl2": 2.17, "Co1–Cl3": 2.44}, "bader_charge_e": -0.87, "bader_charges_e": {"Co1": 0.2, "Cl2": -0.47, "Cl3": -0.6}, "work_function_eV": {"the_layer_alone": 5.88, "with_it": 5.75}, "moment_of_the_cell_μB": 0.47, "wavenumbers_cm-1": "91 109 138 154 170 191 204 307 361", "to_the_nearest_spectators_Å": ["Co1–Cl(l) 2.98", "Cl2–Cl(l) 3.13", "Cl3–Cl(l) 3.23"], "structure_Å": "Co1 0.00 0.00 0.37; Cl2 0.09 0.86 2.36; Cl3 -0.34 -2.11 1.55; Si(s) 0.09 0.03 -2.09; Co(s) -1.78 -0.97 -1.32; Co(s) 1.90 -0.98 -1.07; Co(s) 0.05 2.17 -1.31; Si(s) -0.01 -2.22 -0.55; Si(s) -1.77 1.13 -0.52; Si(s) 1.85 1.20 -0.56; Cl(l) 2.62 -1.20 1.12; Cl(l) 0.23 3.89 1.59; Cl(l) -3.56 -1.95 1.62"}}, "notes": ["In r²SCAN+rVV10, RPBE the reactant lies above the free molecule at this structure, so barriers and rates from that state mean little there."], "doubts": ["The barrier to getting through the layer from the gas has no estimate here, and may be what limits this step.", "Some of these results are doubtful; see the notes after them."], "notes_on_the_results": {"doubts": ["CoCl2*, with the layer, moves an atom of the slab by about 1.22 Å, so it doesn't simply lie on the face as that was cut.", "In rev-vdW-DF2 2 of 6 starts of CoCl2* didn't stay as they were. The lowest of those became CoCl* + Cl*, 0.32 eV above the given state, which may be short-lived.", "CoCl*, with the layer, moves an atom of the slab by about 1.13 Å, so it doesn't simply lie on the face as that was cut.", "Cl*, with the layer, moves an atom of the slab by about 1.8 Å, so it doesn't simply lie on the face as that was cut.", "On a rigid slab the saddle has no imaginary mode, so its lowest one is left out of the rates.", "The top, with the layer, moves an atom of the slab by about 1.16 Å, so it doesn't simply lie on the face as that was cut."]}, "run_times": ["a search for a fragment's layers with the learned potential PET-MAD (126 atoms): 2,509 s on 16 vCPUs (AMD EPYC).", "anneals by molecular dynamics, and relaxations with a learned potential, and not DFT (118 atoms): 99 s on one shared H100.", "relaxations with a learned potential, and not DFT (118 atoms): 2 s on one shared H100.", "rev-vdW-DF2 relaxation of a slab in our DFT code, 5 runs (118 atoms): 76 to 175 s each on 16 vCPUs (AMD EPYC, Intel Xeon).", "rev-vdW-DF2 single point on a slab in our DFT code, with a search for lower electronic states, 2 runs (118 atoms): 29 to 479 s each on 16 vCPUs (AMD EPYC).", "a search for a fragment's poses with the learned potential PET-MAD (111 atoms): 1,272 s on 16 vCPUs (AMD EPYC).", "a search for a step's saddles with the learned potential PET-MAD, 2 runs (111 to 121 atoms): 918 to 4,805 s each on 16 vCPUs (AMD EPYC, Intel Xeon).", "a search for a fragment's poses among spectators with the learned potential PET-MAD (121 atoms): 2,640 s on 16 vCPUs (Intel Xeon).", "rev-vdW-DF2 search for a saddle and its ends in our DFT code, with the learned potential PET-MAD choosing the steps (121 atoms): 1,618 s on 16 vCPUs (Intel Xeon).", "r²SCAN+rVV10 single point on a slab in our DFT code, with a search for lower electronic states (118 atoms): 257 s on 16 vCPUs (AMD EPYC).", "optB88-vdW single point on a slab in our DFT code, with a search for lower electronic states (118 atoms): 79 s on 16 vCPUs (AMD EPYC).", "RPBE single point on a slab in our DFT code, with a search for lower electronic states (118 atoms): 58 s on 16 vCPUs (AMD EPYC).", "rev-vdW-DF2 single point on a slab in our DFT code, with a search for lower electronic states (121 atoms): 250 s on 32 vCPUs (AMD EPYC).", "r²SCAN+rVV10 single point on a slab in our DFT code, with a search for lower electronic states (121 atoms): 315 s on 32 vCPUs (AMD EPYC).", "optB88-vdW single point on a slab in our DFT code, with a search for lower electronic states (121 atoms): 359 s on 32 vCPUs (Intel Xeon).", "RPBE single point on a slab in our DFT code, with a search for lower electronic states (121 atoms): 193 s on 32 vCPUs (AMD EPYC).", "rev-vdW-DF2 force constants of an adsorbate by finite differences in our DFT code (121 atoms): 444 s on 16 vCPUs (AMD EPYC)."]}